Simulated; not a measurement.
{"formula": "Sr2AgGa3", "space_group": "Pmm2", "property": "Bader charges", "method": {"name": "r²SCAN, with Bader's analysis of the density", "program": "our DFT code", "known_error": "In our tests on over 100 crystals, our DFT code's and VASP's mean charges of an element differed by 0.01 e in the median, and by about 0.3 e at most, in perchlorates, where our DFT code's match a calculation with all the electrons."}, "notes": ["Sites are numbered by element in the order of the structure's list, and are given only where an element's atoms differ by 0.05 e or more.", "A Bader charge is not an oxidation state: in a salt it's usually smaller, and in an alloy it also counts how the atoms share the space.", "Our own script averages the atoms' charges, and gives any maximum of the density on a bond between two like atoms of a non-metal or metalloid to those atoms.", "Electrons between the atoms, as in an electride, count as an atom's unless the density has a maximum there."], "caution": "The crystal's structure or ground state is in some doubt; see the notes after the results.", "values": {"mean_charges_e": {"Sr": 1.39, "Ag": -0.83, "Ga": -0.65}, "charges_of_unlike_sites_e": {"Ga1": -0.67, "Ga2": -0.72, "Ga3": -0.57}, "mean_basin_volumes_Å3": {"Sr": 20.6, "Ag": 30.2, "Ga": 28.1}}, "structure": {"cell": {"a": 4.497, "b": 4.393, "c": 7.877}, "sites": [["Sr", "1a", 0, 0, 0], ["Sr", "1b", 0, 0.5, 0.4941], ["Ag", "1c", 0.5, 0, 0.6592], ["Ga", "1c", 0.5, 0, 0.3237], ["Ga", "1d", 0.5, 0.5, 0.1635], ["Ga", "1d", 0.5, 0.5, 0.8401]], "relaxed_in": "r²SCAN", "starting_structure": "a calculated one from the Alexandria database"}, "ground_state": {"method": "r²SCAN", "program": "our DFT code", "energy_above_hull_meV_per_atom": 41, "magnetic_order": "antiferromagnetic"}, "notes_on_the_results": {"notes": ["The remaining notes are on the crystal's structure and ground state.", "Only some starts reach its moments, and DFT often gives such a metal moments that the real one lacks, so this one's may not be real."]}, "run_times": {"this_property": ["Our DFT code, r²SCAN single point with Bader charges (12 atoms, 288 k-points, spin-polarised): 54 s on 16 vCPUs (AMD EPYC)."]}}